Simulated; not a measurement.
{"formula": "WMoFeB2", "space_group": "Imm2", "property": "surface energy and work function", "of": {"face": "(1 1 2)", "terminations": ["B, with Mo at 0.22 Å beneath it as cut", "B, with W at 0.22 Å beneath it as cut"]}, "method": {"name": "r²SCAN on a slab", "program": "dft", "known_error": "In our r²SCAN tests on four faces of Fe and Ni, work functions were 0.25 to 1.0 eV too low, and Fe's mean surface energy matched measurement; other magnets' are untested."}, "notes": ["The slab was started in the crystal's magnetic order, and no other was tried at the face.", "The surface stress is rough: in our test on one face of a metal, it went from 0.8 to 1.9 N/m with the mesh and the thickness.", "The moments are sizes, for each element's outermost atoms, however deep those lie. Each is within a sphere whose radius is about 0.4 of its atom's shortest bond, so a change in that bond at the face changes the value by that alone.", "The slab's two sides differ, so its energy and stress are their means, and any pair of numbers is in the order of the terminations.", "The slab is bare and stoichiometric. A learned potential (PET-OMat) chose its cut and starting positions, from which r²SCAN relaxed it, with its middle held. A reconstruction may have been missed, and no other thickness was tried.", "The values leave out spin–orbit coupling.", "The remaining notes are on the crystal's structure and ground state.", "r²SCAN puts the magnetic metals Cr, Fe and Co too low in energy beside many of their compounds, so one that has been made can seem unstable, most of all where that element is among its competing phases.", "r²SCAN can give a metal moments that are too large, or that the real one lacks, and can choose the wrong order."], "caution": "The crystal's structure or ground state is in some doubt; see the notes after the results.", "values": {"mean_surface_energy_J_per_m2": 3.13, "work_function_eV": [4.86, 4.9], "mean_tensile_surface_stress_averaged_over_directions_N_per_m": 3.6, "outer_atoms_move_out_from_slab_middle_A": [{"B": -0.04}, {"B": -0.03}], "moment_within_spheres_of_topmost_atoms_μB": [{"Fe": 2.29}, {"Fe": 2.31}], "their_moment_within_spheres_in_the_crystal_μB": [{"Fe": 1.72}, {"Fe": 1.72}]}, "structure": {"cell": {"a": 3.12, "b": 4.643, "c": 7.141}, "sites": [["W", "2a", 0, 0, 0], ["Mo", "2a", 0, 0, 0.4066], ["Fe", "2b", 0, 0.5, 0.204], ["B", "4d", 0, 0.3035, 0.7036]], "relaxed_in": "r²SCAN", "starting_structure": "a calculated one from the Open Quantum Materials Database", "slab": {"atoms": 50, "thickness_A": 10.5, "surface_cell": {"a": 6.32, "b": 8.0, "gamma": 77.9}}}, "ground_state": {"method": "r²SCAN", "program": "dft", "energy_above_hull_meV_per_atom": 26, "magnetic_order": "antiferromagnetic"}, "notes_on_the_results": {"notes": ["The cut breaks 12.1 Mo–B (2.32 to 2.54 Å), 12.1 W–B (2.32 to 2.54 Å), 12.1 W–Mo (2.86 to 2.90 Å), 8.1 Fe–B (2.10 Å), 8.1 Mo–Fe (2.64 to 2.74 Å), 8.1 W–Fe (2.63 to 2.74 Å), 4.0 Mo–Mo (3.12 Å) and 4.0 W–W (3.12 Å) bonds per nm², for the two new faces together.", "The remaining notes are on the crystal's structure and ground state.", "In its magnetic order, a distortion strains the crystal by up to 0.3% and shifts atoms by up to 0.01 Å, which is averaged out in the structure that is given."]}, "run_times": {"this_property": ["The learned potential PET-OMat, first guess at the structure, which DFT may not use (10 atoms): 9 s on 4 vCPUs (Intel Xeon).", "The learned potential PET-OMat, screening and relaxations of candidate slabs, 3 runs (at most 96 atoms): from 45 s (1 face) to 2.9 min (12 faces) on 16 vCPUs (AMD EPYC), summing to 4.6 min.", "r²SCAN relaxation in a fixed cell, 5 runs (spin-polarised, cell with vacuum): from 78 s (20 atoms, 144 k-points, 6 steps) to 5.3 min (40 atoms, 48 k-points, 6 steps) on 16 vCPUs (Intel Xeon), summing to 12 min.", "r²SCAN single point, 9 runs (spin-polarised): from 65 s (30 atoms, 108 k-points, cell with vacuum) to 8.3 min (40 atoms, 108 k-points, cell with vacuum) on 16 vCPUs (Intel Xeon), summing to 28 min.", "Together these used 12 vCPU-hours.", "These runs were for 5 cuts of its faces together."]}}